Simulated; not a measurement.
{"formula": "Y2Ti2Ge2C", "space_group": "I4/mmm", "property": "a calculation that gave no result", "of": {"calculation": "magnetocrystalline anisotropy", "settings": {"functional": "r2SCAN", "self-consistent": false}}, "method": {"name": "magnetocrystalline anisotropy, for the crystal as relaxed in r²SCAN", "program": "dft"}, "notes": ["The remaining notes are on the crystal's structure and ground state.", "r²SCAN can give a metal moments that are too large, or that the real one lacks, and can choose the wrong order."], "structure": {"cell": {"a": 4.172, "c": 15.027}, "sites": [["Y", "4e", 0, 0, 0.1667], ["Ti", "4c", 0, 0.5, 0], ["Ge", "4e", 0, 0, 0.3737], ["C", "2a", 0, 0, 0]], "relaxed_in": "r²SCAN", "starting_structure": "a calculated one from the Alexandria database"}, "ground_state": {"method": "r²SCAN", "program": "dft", "energy_above_hull_meV_per_atom": 5, "magnetic_order": "ferromagnetic"}, "notes_on_the_results": {"notes": ["The anisotropy is not settled, since the spins' response to spin–orbit coupling could not be solved."]}, "run_times": {"this_calculation": ["r²SCAN single point with force-theorem magnetic anisotropy, stopped by an error (7 atoms, 486 k-points, spin-polarised): 25 s on 16 vCPUs (AMD EPYC)."]}}